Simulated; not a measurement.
{"formula": "Ti6AuC4", "space_group": "Cmcm", "property": "relaxed structure and formation energy", "method": {"name": "r²SCAN", "program": "our DFT code", "known_error": "On alloys and other crystals with few anions or none in our tests, it missed measured formation enthalpies by 0.05 eV per atom and volumes by 1.5% on average. Its competing phases and elements may have used any of our builds. Put on one zero, their energies agreed within 0.13 meV per atom in nine of ten, but about one magnetic run in fifty ended in another state."}, "notes": ["A learned potential took the relaxation's first steps, and DFT finished it. No distortion of lower symmetry was looked for, except any that an order of spins or orbitals brings, so the crystal may be unstable against one.", "The values with spin–orbit coupling rest on a further run, with no atom moved. All the others leave it out. In our tests on six compounds, our DFT code and VASP differed by 0.01 eV per atom on average in the coupling's effect on the formation energy.", "The hull is built from a list of measured and predicted phases of these elements, in the same method. Most of those were relaxed by a learned potential and then loosely by DFT, which in a few left the potential's cell as it was.", "In our tests the cohesive energies of 22 transition metals missed by 0.4 eV per atom on average, and a compound carries its elements' errors in proportion.", "The states at the Fermi level are averaged over about 0.1 eV.", "A label such as Ti1 counts that element's sites, in the structure's order.", "The formation energy is relative to ω-Ti (lower in r²SCAN than its usual form), fcc Au and graphite.", "Our list of phases has no other structure of this formula, so none was compared."], "structure": {"cell": {"a": 3.117, "b": 10.423, "c": 16.495}, "sites": [["Ti", "4a", 0, 0, 0], ["Ti", "4c", 0, 0.1395, 0.25], ["Ti", "8f", 0, 0.2752, 0.5762], ["Ti", "8f", 0, 0.4651, 0.1462], ["Au", "4c", 0, 0.8372, 0.25], ["C", "8f", 0, 0.0913, 0.1208], ["C", "8f", 0, 0.3611, 0.0394]], "relaxed_in": "r²SCAN", "before_relaxation": {"source": "a calculated one from the Alexandria database", "space_group": "Cmcm", "cell": {"a": 3.12, "b": 10.462, "c": 16.602}, "sites": [["Ti", "4a", 0, 0, 0], ["Ti", "4c", 0, 0.1381, 0.25], ["Ti", "8f", 0, 0.2746, 0.5759], ["Ti", "8f", 0, 0.466, 0.1451], ["Au", "4c", 0, 0.8377, 0.25], ["C", "8f", 0, 0.0923, 0.1207], ["C", "8f", 0, 0.3611, 0.0393]]}}, "values": {"formation_energy_eV_per_atom": -0.867, "energy_above_hull_meV_per_atom": 22, "cohesive_energy_eV_per_atom": 6.5, "band_gap_eV": 0.0, "states_at_fermi_level_per_eV_per_atom": 0.36, "unenhanced_sommerfeld_coefficient_mJ_per_K2_per_mol_of_atoms": 0.85, "density_g_per_cm3": 6.6, "volume_Å3_per_atom": 12.18, "magnetic_order": "none", "formation_energy_with_spin_orbit_eV_per_atom": -0.879, "band_gap_with_spin_orbit_eV": 0.0, "states_at_fermi_level_with_spin_orbit_per_eV_per_atom": 0.36, "dimensions_of_bonding": 3, "is_polar": false, "nearest_neighbours_Å": {"Ti–C": 2.07, "Ti–Au": 2.58}, "neighbours": {"Ti1": "6 C (2 at 2.21 and 4 at 2.22 Å) and 12 Ti at 2.89 to 3.13 Å [TiC₆ octahedron]", "Ti2": "2 C at 2.19 Å (153° apart), 3 Au (2 at 2.58 and 1 at 3.15 Å) and 10 Ti (4 at 2.94, 2 at 3.12 and 4 at 3.38 Å)", "Ti3": "5 C (1 at 2.11, 2 at 2.19 and 2 at 2.21 Å), 12 Ti at 2.94 to 3.38 Å and 1 Au at 3.10 Å", "Ti4": "3 C (1 at 2.07 and 2 at 2.08 Å), 2 Au at 2.67 Å and 10 Ti at 2.89 to 3.42 Å", "Au": "9 Ti (6 at 2.58 to 2.67 and 3 at 3.10 to 3.15 Å) and 2 Au at 3.12 Å", "C1 and C2": "6 Ti at 2.07 to 2.22 Å"}, "lowest_mixture_of_other_formulas": [{"formula": "Ti6C5", "space_group": "C2/m", "share_of_atoms": 0.6, "formation_energy_eV_per_atom": -0.984, "structure_is_from": "Alexandria"}, {"formula": "Ti2AuC", "space_group": "Cmcm", "share_of_atoms": 0.218, "formation_energy_eV_per_atom": -0.765, "structure_is_from": "OQMD"}, {"formula": "Ti3AuC", "space_group": "Pm-3m", "share_of_atoms": 0.182, "formation_energy_eV_per_atom": -0.721, "structure_is_from": "Alexandria"}], "energy_above_that_mixture_meV_per_atom": 22}, "notes_on_the_results": {"notes": ["Through its 2 to 6 C, each Ti shares edges with 0 to 12 Ti, and corners with 6 to 10 Ti (Ti–C–Ti 87 to 179°). That count leaves out Au.", "No lower state came from starting with parallel or opposed spins."]}, "run_times": {"relaxation_and_ground_state": ["The learned potential PET-MAD, first guess at the structure, which DFT may not use (22 atoms): 22 s on 4 vCPUs (Intel Xeon).", "Our DFT code, r²SCAN single point, 2 runs (22 atoms): 27 s (160 k-points, light settings) and 65 s (40 k-points, spin-polarised) on 4 vCPUs (Intel Xeon).", "Our DFT code, r²SCAN single point, 8 runs: from 16 s (22 atoms, 160 k-points, spin-polarised, light settings) to 48 s (44 atoms, 80 k-points, spin-polarised, light settings) on 16 vCPUs, summing to 4.0 min.", "Our DFT code, r²SCAN relaxation (22 atoms, 160 k-points, 6 steps): 33 s on 16 vCPUs (Intel Xeon).", "Our DFT code, r²SCAN single point with band energies (22 atoms, 216 k-points, bands at 170 k-points): 21 s on 16 vCPUs (AMD EPYC).", "Our DFT code, r²SCAN single point with density of states (22 atoms, 96 k-points, 768-point k-mesh for the density of states): 44 s on 16 vCPUs (AMD EPYC).", "Our DFT code, r²SCAN+SOC single point with density of states (22 atoms, 96 k-points, 768-point k-mesh for the density of states): 73 s on 16 vCPUs (AMD EPYC).", "Together these used 2.0 vCPU-hours."]}}